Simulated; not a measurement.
{"material": "NbPd₃ on Ge(110)", "family": "metallic compounds on silicon and germanium", "design": {"semiconductor": "Ge", "face": "(110)", "contact": "NbPd3"}, "name": "NbPd₃ on Ge(110)", "semiconductor": "Ge", "semiconductor_face": "(110)", "contact": "NbPd3", "contact_structure": "relaxed from COD 1538101", "contact_space_group": "I4/mmm", "spin": "none, so any magnetic order is left out", "terminating_element": null, "segregated_element": null, "method": "Periodic cells of alternating semiconductor and contact, each with two interfaces and its own orientation of the contact, which takes the strain. The learned potential PET-MAD chose each cell's endings and arrangement. Our DFT code then relaxed all but the semiconductor's middle in r²SCAN (PAW, 480 eV). A barrier joins r²SCAN's Fermi level to the bulk's HSE06 band edges through the electrostatic potential in that middle, with spin–orbit coupling in the valence edge. It and the interface energy are means of the cell's two interfaces. The interface energy is against the bulk semiconductor and the strained contact, whose strain energy is the learned potential's, at the chemical potentials given, which are in the middle of any range that is left free, and against the pure element for any added atoms. That with no reservoir has each cell at the potentials that favour it least, of those that the two crystals allow. A relaxation has settled once its forces are under 0.12 eV/Å and the next step promises under 0.03 eV, or once they are under 0.35 eV/Å and two steps have gained under 0.03 eV.", "check_against_measurements": {"summary": "This method failed its comparison with measurements on such contacts. Against published barriers of 12 compound contacts on Si and Ge, half of them sputtered nitrides and most with one reading, it was 0.30 eV off (root mean square). The difference between two contacts was 0.36 eV off, which is worse than the 0.26 eV of predicting none, and had the right sign in only 7 of 18 pairs that differ by 0.2 eV or more. Three of the nitrides, including the worst miss, had an amorphous layer at the interface, which the calculation lacks, but it fails without them too. SiGe and interface energies are unchecked. So these values are this method's, and aren't known to be a real contact's.", "properties": {}}, "known_limit": "In the comparison with measurements, six of the seven contacts on Ge whose electron barriers were calculated under 0.35 eV measure 0.49 to 0.60 eV. So a low calculated electron barrier on Ge, or a high one for holes, is probably not a real contact's.", "notes": ["every interface is clean and at 0 K; the search lets the outer 3 to 4 Å of each crystal mix, which for a reactive metal can take up most or all of the contact, as that may be only 11 Å thick", "the search is short and can miss the lowest arrangement, and the barriers have no image lowering or band bending", "the k-mesh is shifted to leave out the zone's centre, so states at a band's very edge aren't sampled; a negative barrier means that the Fermi level lies in the band, and its size is rough", "VASP supplied the band edges' small steps from the k-mesh to the true extrema, and the spin–orbit shift"], "caution": "Some of these results are doubtful; see the notes after them.", "electron_barrier_eV": 0.52, "hole_barrier_eV": 0.13, "hse06_band_gap_eV": 0.65, "interface_energy_J_per_m2": 0.3, "interface_energy_with_no_reservoir_J_per_m2": 0.71, "values_are": "means over the cells", "cells_without_a_result": 0, "barrier_standard_error_eV": 0.09, "barrier_standard_error_is": "from the difference between a cell's two interfaces", "chemical_potentials_against_the_elements_eV": {"Ge": 0.0, "Nb": -0.89, "Pd": -0.3}, "cells": [{"contact_face": "(110)", "contact_strains_percent": [2.9, 0.0], "area_angstrom2": 45.6, "formula": "Ge51Nb8Pd35", "electron_barrier_eV": 0.59, "hole_barrier_eV": 0.06, "interface_energy_J_per_m2": 0.12, "rough_electron_barriers_at_the_semiconductors_upper_and_lower_faces_from_the_field_in_its_middle_eV": [0.84, 0.34], "k_mesh": [6, 4, 1], "largest_force_eV_per_angstrom": 0.111, "relaxation_settled": true, "thickest_mixed_layer_angstrom": 2.5, "contact_atoms": 43, "contact_atoms_over_3.6_angstrom_from_the_semiconductors": 21, "structure_from_the_learned_potential": {"lattice_angstrom": [[0.0, 5.676, 0.0], [-8.027, 0.0, 0.0], [-2.01, 1.854, 39.456]], "species": ["Nb", "Pd", "Nb", "Pd", "Pd", "Pd", "Pd", "Pd", "Ge", "Ge", "Pd", "Pd", "Ge", "Ge", "Pd", "Pd", "Ge", "Ge", "Ge", "Ge", "Ge", "Ge", "Ge", "Ge", "Ge", "Ge", "Ge", "Ge", "Ge", "Ge", "Ge", "Ge", "Ge", "Ge", "Ge", "Ge", "Ge", "Ge", "Ge", "Ge", "Ge", "Ge", "Ge", "Ge", "Ge", "Ge", "Ge", "Ge", "Ge", "Ge", "Ge", "Ge", "Ge", "Ge", "Ge", "Ge", "Ge", "Ge", "Ge", "Pd", "Ge", "Ge", "Pd", "Pd", "Ge", "Ge", "Pd", "Pd", "Pd", "Pd", "Nb", "Nb", "Pd", "Pd", "Pd", "Pd", "Pd", "Pd", "Nb", "Nb", "Pd", "Pd", "Pd", "Pd", "Pd", "Pd", "Nb", "Nb", "Pd", "Pd", "Pd", "Pd", "Pd", "Pd"], "cartesian_positions_angstrom": [[0.003, 0.597, -16.114], [-4.012, 0.591, -16.059], [-4.011, 3.431, -16.012], [0.002, 3.333, -16.015], [-2.007, 4.806, -14.714], [-6.016, 4.806, -14.713], [-2.083, 1.949, -14.45], [-5.939, 1.947, -14.449], [-4.01, 0.44, -13.541], [0.001, 0.565, -13.44], [0.002, 3.481, -13.17], [-4.011, 3.591, -13.14], [-6.027, 2.822, -12.004], [-1.993, 2.821, -12.005], [-1.946, 5.335, -11.976], [-6.082, 5.336, -11.977], [-4.01, 5.57, -10.205], [0.003, -0.038, -10.144], [-5.991, 1.436, -9.992], [-2.028, 1.437, -9.992], [-4.012, 4.288, -8.077], [0.002, 4.276, -8.072], [-2.011, 2.869, -7.99], [-6.012, 2.868, -7.991], [-6.02, 1.419, -6.02], [-2.007, 1.419, -6.02], [-4.013, 0.0, -6.02], [0.0, 0.0, -6.02], [-4.013, 4.257, -4.013], [0.0, 4.257, -4.013], [-2.007, 2.838, -4.013], [-6.02, 2.838, -4.013], [-2.007, 1.419, -2.007], [-6.02, 1.419, -2.007], [0.0, 0.0, -2.007], [-4.013, 0.0, -2.007], [0.0, 4.257, 0.0], [-4.013, 4.257, 0.0], [-6.02, 2.838, 0.0], [-2.007, 2.838, 0.0], [-6.02, 1.419, 2.007], [-2.007, 1.419, 2.007], [-4.013, 0.0, 2.007], [0.0, 0.0, 2.007], [-4.013, 4.257, 4.013], [0.0, 4.257, 4.013], [-2.007, 2.838, 4.013], [-6.02, 2.838, 4.013], [-2.007, 1.419, 6.02], [-6.02, 1.419, 6.02], [0.0, 0.0, 6.02], [-4.013, 0.0, 6.02], [-0.033, 4.233, 8.0], [-3.98, 4.232, 7.999], [-2.007, 2.756, 8.093], [-6.02, 2.791, 8.115], [-0.218, 5.693, 10.008], [-3.791, 5.692, 10.005], [-6.016, 1.245, 10.198], [-2.006, 1.762, 10.337], [-0.216, 3.427, 11.295], [-3.799, 3.428, 11.294], [-2.007, 5.222, 12.152], [-6.021, 2.693, 12.22], [-6.021, 5.288, 12.76], [-2.008, 1.94, 12.863], [-3.929, 3.828, 13.799], [-0.087, 3.826, 13.8], [-7.918, 0.976, 13.811], [-4.128, 0.977, 13.811], [-2.008, 5.286, 15.2], [-6.021, 2.47, 15.201], [-6.023, 5.206, 15.298], [-2.009, 2.424, 15.284], [-4.028, 1.003, 16.585], [-0.017, 3.846, 16.597], [-4.002, 3.844, 16.597], [0.009, 1.002, 16.586], [-6.022, 5.246, 17.985], [-2.008, 2.404, 17.967], [-2.009, 5.258, 17.949], [-6.023, 2.423, 17.95], [-4.012, 3.836, 19.348], [-0.003, 0.991, 19.328], [-4.016, 0.99, 19.328], [-0.007, 3.835, 19.348], [-6.022, 2.406, 20.677], [-2.009, 5.25, 20.742], [-2.009, 2.42, 20.686], [-6.022, 5.244, 20.708], [-4.022, 0.994, 22.054], [0.022, 3.838, 22.112], [-4.04, 3.839, 22.112], [0.004, 0.993, 22.055]]}, "structure_relaxed_in_r2scan": {"lattice_angstrom": [[0.0, 5.676, 0.0], [-8.027, 0.0, 0.0], [-2.008, 1.798, 39.379]], "species": ["Nb", "Pd", "Nb", "Pd", "Pd", "Pd", "Pd", "Pd", "Ge", "Ge", "Pd", "Pd", "Ge", "Ge", "Pd", "Pd", "Ge", "Ge", "Ge", "Ge", "Ge", "Ge", "Ge", "Ge", "Ge", "Ge", "Ge", "Ge", "Ge", "Ge", "Ge", "Ge", "Ge", "Ge", "Ge", "Ge", "Ge", "Ge", "Ge", "Ge", "Ge", "Ge", "Ge", "Ge", "Ge", "Ge", "Ge", "Ge", "Ge", "Ge", "Ge", "Ge", "Ge", "Ge", "Ge", "Ge", "Ge", "Ge", "Ge", "Pd", "Ge", "Ge", "Pd", "Pd", "Ge", "Ge", "Pd", "Pd", "Pd", "Pd", "Nb", "Nb", "Pd", "Pd", "Pd", "Pd", "Pd", "Pd", "Nb", "Nb", "Pd", "Pd", "Pd", "Pd", "Pd", "Pd", "Nb", "Nb", "Pd", "Pd", "Pd", "Pd", "Pd", "Pd"], "cartesian_positions_angstrom": [[0.0, 0.665, -16.11], [-4.013, 0.687, -16.131], [-4.013, 3.561, -15.928], [-0.0, 3.416, -15.953], [-1.993, 4.924, -14.675], [-6.034, 4.923, -14.675], [-2.227, 2.076, -14.381], [-5.8, 2.076, -14.381], [-4.014, 0.466, -13.683], [-0.001, 0.799, -13.518], [-0.0, 3.378, -13.166], [-4.014, 3.81, -12.884], [-6.048, 2.813, -11.945], [-1.978, 2.813, -11.946], [-1.686, 5.313, -11.946], [-6.343, 5.314, -11.946], [-4.012, 5.454, -10.322], [0.0, 0.004, -10.056], [-5.945, 1.383, -9.979], [-2.08, 1.385, -9.979], [-4.012, 4.301, -8.099], [0.0, 4.242, -8.064], [-2.032, 2.846, -7.996], [-5.994, 2.846, -7.996], [-6.02, 1.419, -6.02], [-2.007, 1.419, -6.02], [-4.013, 0.0, -6.02], [0.0, 0.0, -6.02], [-4.013, 4.257, -4.013], [0.0, 4.257, -4.013], [-2.007, 2.838, -4.013], [-6.02, 2.838, -4.013], [-2.007, 1.419, -2.007], [-6.02, 1.419, -2.007], [0.0, 0.0, -2.007], [-4.013, 0.0, -2.007], [0.0, 4.257, 0.0], [-4.013, 4.257, 0.0], [-6.02, 2.838, 0.0], [-2.007, 2.838, 0.0], [-6.02, 1.419, 2.007], [-2.007, 1.419, 2.007], [-4.013, 0.0, 2.007], [0.0, 0.0, 2.007], [-4.013, 4.257, 4.013], [0.0, 4.257, 4.013], [-2.007, 2.838, 4.013], [-6.02, 2.838, 4.013], [-2.007, 1.419, 6.02], [-6.02, 1.419, 6.02], [0.0, 0.0, 6.02], [-4.013, 0.0, 6.02], [-0.029, 4.235, 8.015], [-3.987, 4.234, 8.015], [-2.008, 2.777, 8.071], [-6.021, 2.793, 8.085], [-0.225, 5.733, 10.005], [-3.793, 5.732, 10.006], [-6.021, 1.258, 10.142], [-2.008, 1.779, 10.321], [-0.206, 3.423, 11.25], [-3.811, 3.422, 11.248], [-2.007, 5.3, 12.154], [-6.022, 2.696, 12.215], [-6.022, 5.349, 12.833], [-2.01, 2.104, 12.862], [-3.934, 3.843, 13.771], [-0.084, 3.842, 13.772], [-7.955, 1.004, 13.806], [-4.09, 1.005, 13.807], [-2.009, 5.301, 15.17], [-6.023, 2.481, 15.14], [-6.022, 5.235, 15.311], [-2.009, 2.455, 15.307], [-4.019, 1.011, 16.563], [-0.011, 3.866, 16.563], [-4.006, 3.866, 16.563], [0.001, 1.01, 16.562], [-6.022, 5.263, 17.999], [-2.008, 2.416, 17.943], [-2.009, 5.266, 17.927], [-6.022, 2.43, 17.889], [-4.023, 3.848, 19.304], [-0.0, 0.996, 19.29], [-4.017, 0.997, 19.29], [0.005, 3.848, 19.304], [-6.022, 2.403, 20.575], [-2.009, 5.248, 20.726], [-2.008, 2.441, 20.622], [-6.022, 5.257, 20.686], [-4.018, 1.013, 22.01], [0.012, 3.877, 22.066], [-4.029, 3.877, 22.066], [0.0, 1.013, 22.01]]}}, {"contact_face": "(001)", "contact_strains_percent": [2.9, -3.0], "area_angstrom2": 91.1, "formula": "Ge120Nb18Pd70", "electron_barrier_eV": 0.41, "hole_barrier_eV": 0.25, "interface_energy_J_per_m2": 0.32, "k_mesh": [4, 2, 1], "largest_force_eV_per_angstrom": 0.083, "relaxation_settled": true, "thickest_mixed_layer_angstrom": 2.3, "contact_atoms": 88, "contact_atoms_over_3.6_angstrom_from_the_semiconductors": 54, "structure_from_the_learned_potential": {"lattice_angstrom": [[8.027, 0.0, 0.0], [0.0, 11.351, 0.0], [-0.117, 0.304, 44.386]], "species": ["Nb", "Nb", "Nb", "Nb", "Nb", "Nb", "Pd", "Pd", "Pd", "Pd", "Pd", "Pd", "Pd", "Pd", "Pd", "Pd", "Pd", "Pd", "Pd", "Ge", "Pd", "Pd", "Pd", "Pd", "Ge", "Ge", "Ge", "Ge", "Ge", "Ge", "Pd", "Pd", "Ge", "Pd", "Ge", "Ge", "Ge", "Ge", "Ge", "Ge", "Ge", "Ge", "Ge", "Ge", "Ge", "Ge", "Ge", "Ge", "Ge", "Ge", "Ge", "Ge", "Ge", "Ge", "Ge", "Ge", "Ge", "Ge", "Ge", "Ge", "Ge", "Ge", "Ge", "Ge", "Ge", "Ge", "Ge", "Ge", "Ge", "Ge", "Ge", "Ge", "Ge", "Ge", "Ge", "Ge", "Ge", "Ge", "Ge", "Ge", "Ge", "Ge", "Ge", "Ge", "Ge", "Ge", "Ge", "Ge", "Ge", "Ge", "Ge", "Ge", "Ge", "Ge", "Ge", "Ge", "Ge", "Ge", "Ge", "Ge", "Ge", "Ge", "Ge", "Ge", "Ge", "Ge", "Ge", "Ge", "Ge", "Ge", "Ge", "Ge", "Ge", "Ge", "Ge", "Ge", "Ge", "Ge", "Ge", "Ge", "Ge", "Ge", "Ge", "Ge", "Ge", "Ge", "Ge", "Ge", "Ge", "Ge", "Ge", "Ge", "Ge", "Ge", "Ge", "Ge", "Ge", "Ge", "Pd", "Pd", "Ge", "Ge", "Ge", "Ge", "Ge", "Ge", "Ge", "Ge", "Pd", "Pd", "Pd", "Pd", "Pd", "Pd", "Pd", "Pd", "Pd", "Pd", "Pd", "Pd", "Pd", "Pd", "Pd", "Pd", "Nb", "Nb", "Pd", "Pd", "Nb", "Nb", "Nb", "Nb", "Pd", "Pd", "Pd", "Pd", "Pd", "Pd", "Pd", "Pd", "Pd", "Pd", "Pd", "Pd", "Pd", "Pd", "Pd", "Pd", "Pd", "Pd", "Nb", "Nb", "Nb", "Nb", "Nb", "Nb", "Pd", "Pd", "Pd", "Pd", "Pd", "Pd", "Pd", "Pd", "Pd", "Pd", "Pd", "Pd"], "cartesian_positions_angstrom": [[4.067, 8.386, -18.215], [0.19, 8.382, -18.149], [0.108, 0.812, -18.095], [0.111, 4.633, -18.032], [4.162, 0.824, -18.044], [4.15, 4.62, -18.01], [6.122, 10.205, -18.053], [2.127, 10.268, -18.042], [6.18, 6.51, -17.996], [2.103, 6.459, -17.975], [2.161, 2.791, -17.937], [6.12, 2.774, -17.908], [4.22, 6.683, -16.175], [0.048, 10.162, -16.117], [0.136, 2.731, -16.062], [2.167, 0.769, -16.098], [6.145, 0.734, -16.068], [4.171, 10.152, -16.068], [0.043, 6.602, -16.033], [6.129, 8.428, -16.06], [2.093, 8.384, -16.014], [4.154, 2.709, -15.893], [2.207, 4.694, -15.808], [6.115, 4.642, -15.678], [1.994, 2.581, -14.414], [2.014, 10.284, -14.408], [6.356, 2.506, -14.346], [4.262, 0.645, -14.192], [1.801, 6.683, -14.181], [4.225, 5.46, -14.022], [6.099, 9.994, -13.925], [0.199, 0.669, -13.909], [7.276, 5.875, -13.734], [3.973, 8.097, -13.676], [6.219, 7.872, -12.553], [4.003, 10.239, -12.387], [0.032, 9.981, -12.363], [1.93, 8.293, -12.125], [1.951, 2.973, -11.999], [6.055, 2.926, -11.925], [4.02, 4.289, -11.885], [7.989, 4.41, -11.864], [0.008, 11.238, -10.172], [4.01, 11.322, -10.132], [1.977, 1.377, -10.114], [6.036, 7.201, -10.113], [6.052, 1.335, -10.082], [2.014, 7.106, -9.967], [4.053, 5.752, -9.954], [8.004, 5.759, -9.872], [2.012, 2.802, -8.065], [6.023, 2.79, -8.06], [6.019, 8.545, -8.049], [8.028, 9.956, -8.055], [4.011, 9.959, -8.062], [4.026, 4.242, -8.022], [2.008, 8.548, -8.006], [8.024, 4.224, -7.988], [6.02, 7.095, -6.02], [6.02, 1.419, -6.02], [2.007, 7.095, -6.02], [2.007, 1.419, -6.02], [0.0, 0.0, -6.02], [0.0, 5.676, -6.02], [4.013, 0.0, -6.02], [4.013, 5.676, -6.02], [0.0, 9.932, -4.013], [0.0, 4.257, -4.013], [4.013, 9.932, -4.013], [4.013, 4.257, -4.013], [2.007, 2.838, -4.013], [2.007, 8.514, -4.013], [6.02, 2.838, -4.013], [6.02, 8.514, -4.013], [2.007, 1.419, -2.007], [2.007, 7.095, -2.007], [6.02, 1.419, -2.007], [6.02, 7.095, -2.007], [4.013, 5.676, -2.007], [4.013, 0.0, -2.007], [0.0, 5.676, -2.007], [0.0, 0.0, -2.007], [4.013, 4.257, 0.0], [4.013, 9.932, 0.0], [0.0, 4.257, 0.0], [0.0, 9.932, 0.0], [6.02, 8.514, 0.0], [6.02, 2.838, 0.0], [2.007, 8.514, 0.0], [2.007, 2.838, 0.0], [6.02, 7.095, 2.007], [6.02, 1.419, 2.007], [2.007, 7.095, 2.007], [2.007, 1.419, 2.007], [0.0, 0.0, 2.007], [0.0, 5.676, 2.007], [4.013, 0.0, 2.007], [4.013, 5.676, 2.007], [0.0, 9.932, 4.013], [0.0, 4.257, 4.013], [4.013, 9.932, 4.013], [4.013, 4.257, 4.013], [2.007, 2.838, 4.013], [2.007, 8.514, 4.013], [6.02, 2.838, 4.013], [6.02, 8.514, 4.013], [2.007, 1.419, 6.02], [2.007, 7.095, 6.02], [6.02, 1.419, 6.02], [6.02, 7.095, 6.02], [4.013, 5.676, 6.02], [4.013, 0.0, 6.02], [0.0, 5.676, 6.02], [0.0, 0.0, 6.02], [8.024, 4.224, 8.008], [4.01, 9.954, 8.032], [8.024, 9.933, 8.027], [4.012, 4.252, 8.04], [6.016, 8.52, 8.036], [2.004, 8.52, 8.036], [6.016, 2.809, 8.062], [2.006, 2.81, 8.062], [8.021, 5.683, 9.965], [4.008, 5.722, 10.015], [4.01, 0.055, 10.031], [6.04, 7.089, 10.04], [1.976, 7.089, 10.04], [6.062, 1.389, 10.102], [8.023, 11.258, 10.1], [1.958, 1.388, 10.1], [4.01, 9.684, 11.717], [8.025, 4.325, 11.98], [4.011, 4.283, 11.982], [6.044, 2.885, 12.076], [1.977, 2.883, 12.075], [6.087, 8.405, 12.133], [1.937, 8.402, 12.131], [8.026, 10.022, 12.249], [8.03, 0.521, 13.912], [4.019, 9.153, 14.066], [4.013, 5.111, 14.31], [8.028, 5.068, 14.342], [2.053, 7.102, 14.399], [5.979, 7.1, 14.4], [6.062, 2.672, 14.553], [1.971, 2.671, 14.553], [2.038, 10.629, 14.66], [5.997, 10.629, 14.659], [2.012, 4.903, 15.99], [6.018, 4.902, 15.991], [4.017, 2.959, 16.03], [0.004, 2.97, 16.072], [0.004, 6.907, 16.096], [4.017, 6.89, 16.173], [2.014, 8.748, 16.291], [6.023, 8.748, 16.29], [2.003, 1.071, 16.356], [6.034, 1.071, 16.354], [8.031, 10.547, 16.405], [4.018, 10.644, 16.428], [2.002, 6.749, 18.136], [6.029, 6.749, 18.136], [2.009, 3.089, 18.143], [6.024, 3.088, 18.144], [8.029, 4.929, 18.21], [4.016, 4.913, 18.216], [2.011, 10.583, 18.321], [6.023, 10.583, 18.321], [8.029, 8.679, 18.314], [4.017, 8.694, 18.319], [4.016, 1.17, 18.329], [8.029, 1.133, 18.334], [0.006, 3.05, 20.232], [0.006, 10.598, 20.298], [0.006, 6.777, 20.238], [4.019, 3.055, 20.243], [4.02, 10.601, 20.299], [4.019, 6.78, 20.234], [2.012, 4.913, 20.259], [2.011, 1.175, 20.292], [2.013, 8.663, 20.285], [6.026, 4.914, 20.26], [6.026, 1.174, 20.293], [6.023, 8.662, 20.287], [8.029, 4.9, 22.295], [8.03, 1.17, 22.303], [8.032, 8.678, 22.278], [4.019, 4.904, 22.297], [4.018, 1.172, 22.3], [4.013, 8.678, 22.287], [6.022, 6.783, 22.289], [6.024, 3.042, 22.31], [6.023, 10.597, 22.296], [2.01, 6.778, 22.28], [2.011, 3.041, 22.315], [2.009, 10.603, 22.287], [6.027, 4.913, 24.34], [6.028, 1.146, 24.342], [6.029, 8.679, 24.27], [2.014, 4.909, 24.329], [2.012, 1.158, 24.341], [2.007, 8.682, 24.277], [0.01, 6.789, 24.315], [0.001, 3.036, 24.379], [0.009, 10.595, 24.298], [4.016, 6.782, 24.328], [4.027, 3.031, 24.381], [4.014, 10.611, 24.297]]}, "structure_relaxed_in_r2scan": {"lattice_angstrom": [[8.027, 0.0, 0.0], [0.0, 11.351, 0.0], [-0.106, 0.306, 44.325]], "species": ["Nb", "Nb", "Nb", "Nb", "Nb", "Nb", "Pd", "Pd", "Pd", "Pd", "Pd", "Pd", "Pd", "Pd", "Pd", "Pd", "Pd", "Pd", "Pd", "Ge", "Pd", "Pd", "Pd", "Pd", "Ge", "Ge", "Ge", "Ge", "Ge", "Ge", "Pd", "Pd", "Ge", "Pd", "Ge", "Ge", "Ge", "Ge", "Ge", "Ge", "Ge", "Ge", "Ge", "Ge", "Ge", "Ge", "Ge", "Ge", "Ge", "Ge", "Ge", "Ge", "Ge", "Ge", "Ge", "Ge", "Ge", "Ge", "Ge", "Ge", "Ge", "Ge", "Ge", "Ge", "Ge", "Ge", "Ge", "Ge", "Ge", "Ge", "Ge", "Ge", "Ge", "Ge", "Ge", "Ge", "Ge", "Ge", "Ge", "Ge", "Ge", "Ge", "Ge", "Ge", "Ge", "Ge", "Ge", "Ge", "Ge", "Ge", "Ge", "Ge", "Ge", "Ge", "Ge", "Ge", "Ge", "Ge", "Ge", "Ge", "Ge", "Ge", "Ge", "Ge", "Ge", "Ge", "Ge", "Ge", "Ge", "Ge", "Ge", "Ge", "Ge", "Ge", "Ge", "Ge", "Ge", "Ge", "Ge", "Ge", "Ge", "Ge", "Ge", "Ge", "Ge", "Ge", "Ge", "Ge", "Ge", "Ge", "Ge", "Ge", "Ge", "Ge", "Ge", "Ge", "Ge", "Ge", "Pd", "Pd", "Ge", "Ge", "Ge", "Ge", "Ge", "Ge", "Ge", "Ge", "Pd", "Pd", "Pd", "Pd", "Pd", "Pd", "Pd", "Pd", "Pd", "Pd", "Pd", "Pd", "Pd", "Pd", "Pd", "Pd", "Nb", "Nb", "Pd", "Pd", "Nb", "Nb", "Nb", "Nb", "Pd", "Pd", "Pd", "Pd", "Pd", "Pd", "Pd", "Pd", "Pd", "Pd", "Pd", "Pd", "Pd", "Pd", "Pd", "Pd", "Pd", "Pd", "Nb", "Nb", "Nb", "Nb", "Nb", "Nb", "Pd", "Pd", "Pd", "Pd", "Pd", "Pd", "Pd", "Pd", "Pd", "Pd", "Pd", "Pd"], "cartesian_positions_angstrom": [[4.054, 8.394, -18.185], [0.174, 8.385, -18.117], [0.087, 0.834, -18.064], [0.092, 4.63, -18.017], [4.149, 0.833, -18.028], [4.139, 4.615, -17.991], [6.105, 10.202, -18.01], [2.122, 10.276, -18.018], [6.169, 6.523, -17.965], [2.102, 6.454, -17.96], [2.152, 2.805, -17.912], [6.1, 2.782, -17.886], [4.21, 6.707, -16.153], [0.054, 10.166, -16.116], [0.113, 2.75, -16.032], [2.146, 0.781, -16.092], [6.138, 0.748, -16.041], [4.16, 10.168, -16.067], [0.057, 6.595, -16.04], [6.119, 8.444, -16.01], [2.09, 8.384, -15.978], [4.142, 2.707, -15.87], [2.215, 4.715, -15.796], [6.095, 4.65, -15.704], [1.984, 2.598, -14.43], [2.024, 10.31, -14.404], [6.341, 2.515, -14.334], [4.283, 0.655, -14.114], [1.801, 6.662, -14.126], [4.257, 5.486, -13.984], [6.088, 9.994, -13.895], [0.192, 0.659, -13.903], [7.269, 5.901, -13.743], [3.993, 8.084, -13.665], [6.206, 7.865, -12.543], [3.965, 10.214, -12.361], [0.024, 10.0, -12.365], [1.928, 8.346, -12.132], [1.968, 2.966, -11.994], [6.066, 2.913, -11.903], [4.033, 4.275, -11.883], [8.005, 4.413, -11.9], [0.022, 11.219, -10.149], [4.013, 11.314, -10.105], [1.978, 1.37, -10.107], [6.045, 7.197, -10.111], [6.063, 1.318, -10.065], [2.015, 7.118, -9.993], [4.053, 5.755, -9.965], [8.015, 5.75, -9.9], [2.009, 2.809, -8.063], [6.023, 2.795, -8.055], [6.024, 8.542, -8.046], [8.038, 9.939, -8.038], [4.012, 9.942, -8.044], [4.024, 4.244, -8.029], [2.013, 8.535, -8.006], [8.023, 4.229, -8.0], [6.02, 7.095, -6.02], [6.02, 1.419, -6.02], [2.007, 7.095, -6.02], [2.007, 1.419, -6.02], [0.0, 0.0, -6.02], [0.0, 5.676, -6.02], [4.013, 0.0, -6.02], [4.013, 5.676, -6.02], [0.0, 9.932, -4.013], [0.0, 4.257, -4.013], [4.013, 9.932, -4.013], [4.013, 4.257, -4.013], [2.007, 2.838, -4.013], [2.007, 8.514, -4.013], [6.02, 2.838, -4.013], [6.02, 8.514, -4.013], [2.007, 1.419, -2.007], [2.007, 7.095, -2.007], [6.02, 1.419, -2.007], [6.02, 7.095, -2.007], [4.013, 5.676, -2.007], [4.013, 0.0, -2.007], [0.0, 5.676, -2.007], [0.0, 0.0, -2.007], [4.013, 4.257, 0.0], [4.013, 9.932, 0.0], [0.0, 4.257, 0.0], [0.0, 9.932, 0.0], [6.02, 8.514, 0.0], [6.02, 2.838, 0.0], [2.007, 8.514, 0.0], [2.007, 2.838, 0.0], [6.02, 7.095, 2.007], [6.02, 1.419, 2.007], [2.007, 7.095, 2.007], [2.007, 1.419, 2.007], [0.0, 0.0, 2.007], [0.0, 5.676, 2.007], [4.013, 0.0, 2.007], [4.013, 5.676, 2.007], [0.0, 9.932, 4.013], [0.0, 4.257, 4.013], [4.013, 9.932, 4.013], [4.013, 4.257, 4.013], [2.007, 2.838, 4.013], [2.007, 8.514, 4.013], [6.02, 2.838, 4.013], [6.02, 8.514, 4.013], [2.007, 1.419, 6.02], [2.007, 7.095, 6.02], [6.02, 1.419, 6.02], [6.02, 7.095, 6.02], [4.013, 5.676, 6.02], [4.013, 0.0, 6.02], [0.0, 5.676, 6.02], [0.0, 0.0, 6.02], [8.024, 4.204, 8.001], [4.011, 9.943, 8.036], [8.025, 9.932, 8.028], [4.012, 4.241, 8.038], [6.018, 8.523, 8.03], [2.005, 8.524, 8.03], [6.012, 2.8, 8.063], [2.01, 2.801, 8.063], [8.022, 5.668, 9.949], [4.009, 5.718, 10.006], [4.01, 0.012, 10.067], [6.043, 7.08, 10.02], [1.974, 7.079, 10.018], [6.054, 1.37, 10.103], [8.023, 11.255, 10.103], [1.966, 1.37, 10.102], [4.005, 9.642, 11.783], [8.024, 4.326, 11.978], [4.01, 4.291, 11.985], [6.037, 2.893, 12.058], [1.983, 2.893, 12.058], [6.111, 8.374, 12.125], [1.903, 8.371, 12.122], [8.021, 10.021, 12.254], [8.028, 0.518, 13.907], [4.017, 9.161, 14.13], [4.011, 5.211, 14.277], [8.023, 5.195, 14.29], [2.013, 7.095, 14.381], [6.009, 7.093, 14.382], [6.022, 2.711, 14.55], [2.003, 2.712, 14.551], [2.048, 10.649, 14.635], [5.983, 10.651, 14.636], [2.004, 4.919, 15.969], [6.02, 4.917, 15.972], [4.013, 2.988, 16.076], [-0.001, 2.992, 16.063], [-0.001, 6.902, 16.172], [4.013, 6.896, 16.215], [2.001, 8.758, 16.257], [6.025, 8.758, 16.257], [2.001, 1.089, 16.316], [6.026, 1.09, 16.317], [8.027, 10.577, 16.406], [4.013, 10.639, 16.44], [1.996, 6.759, 18.144], [6.03, 6.759, 18.143], [2.007, 3.102, 18.132], [6.02, 3.1, 18.135], [8.025, 4.921, 18.213], [4.014, 4.931, 18.214], [2.002, 10.588, 18.302], [6.024, 10.588, 18.302], [8.025, 8.682, 18.292], [4.013, 8.665, 18.306], [4.012, 1.183, 18.309], [8.027, 1.167, 18.306], [0.001, 3.058, 20.212], [-0.001, 10.605, 20.269], [-0.0, 6.781, 20.222], [4.013, 3.064, 20.217], [4.013, 10.608, 20.268], [4.013, 6.781, 20.222], [2.006, 4.918, 20.242], [2.006, 1.179, 20.262], [2.008, 8.672, 20.269], [6.021, 4.918, 20.242], [6.022, 1.179, 20.263], [6.017, 8.671, 20.27], [8.026, 4.903, 22.279], [8.025, 1.174, 22.278], [8.028, 8.692, 22.259], [4.015, 4.904, 22.279], [4.015, 1.179, 22.267], [4.006, 8.688, 22.268], [6.021, 6.783, 22.269], [6.02, 3.047, 22.287], [6.02, 10.605, 22.268], [2.004, 6.781, 22.255], [2.009, 3.046, 22.29], [2.005, 10.615, 22.261], [6.021, 4.922, 24.326], [6.022, 1.151, 24.316], [6.018, 8.689, 24.247], [2.01, 4.912, 24.307], [2.007, 1.168, 24.311], [2.0, 8.689, 24.27], [0.006, 6.793, 24.292], [-0.005, 3.044, 24.359], [-0.001, 10.608, 24.286], [4.012, 6.783, 24.305], [4.025, 3.036, 24.353], [4.012, 10.624, 24.269]]}}, {"contact_face": "(100)", "contact_strains_percent": [0.0, -3.0], "area_angstrom2": 91.1, "formula": "Ge106Nb18Pd63", "electron_barrier_eV": 0.56, "hole_barrier_eV": 0.09, "interface_energy_J_per_m2": 0.45, "rough_electron_barriers_at_the_semiconductors_upper_and_lower_faces_from_the_field_in_its_middle_eV": [0.69, 0.44], "k_mesh": [4, 2, 1], "largest_force_eV_per_angstrom": 0.051, "relaxation_settled": true, "thickest_mixed_layer_angstrom": 2.3, "contact_atoms": 81, "contact_atoms_over_3.6_angstrom_from_the_semiconductors": 44, "structure_from_the_learned_potential": {"lattice_angstrom": [[8.027, 0.0, 0.0], [0.0, 11.351, 0.0], [3.835, 4.931, 39.658]], "species": ["Nb", "Pd", "Pd", "Pd", "Pd", "Pd", "Nb", "Pd", "Pd", "Pd", "Pd", "Nb", "Ge", "Ge", "Pd", "Nb", "Nb", "Pd", "Pd", "Pd", "Pd", "Pd", "Pd", "Pd", "Pd", "Ge", "Ge", "Ge", "Ge", "Ge", "Ge", "Pd", "Ge", "Ge", "Ge", "Ge", "Ge", "Ge", "Ge", "Ge", "Ge", "Ge", "Ge", "Ge", "Ge", "Ge", "Ge", "Ge", "Ge", "Ge", "Ge", "Ge", "Ge", "Ge", "Ge", "Ge", "Ge", "Ge", "Ge", "Ge", "Ge", "Ge", "Ge", "Ge", "Ge", "Ge", "Ge", "Ge", "Ge", "Ge", "Ge", "Ge", "Ge", "Ge", "Ge", "Ge", "Ge", "Ge", "Ge", "Ge", "Ge", "Ge", "Ge", "Ge", "Ge", "Ge", "Ge", "Ge", "Ge", "Ge", "Ge", "Ge", "Ge", "Ge", "Ge", "Ge", "Ge", "Ge", "Ge", "Ge", "Ge", "Ge", "Ge", "Ge", "Ge", "Ge", "Ge", "Ge", "Ge", "Ge", "Ge", "Ge", "Ge", "Ge", "Ge", "Ge", "Ge", "Ge", "Ge", "Ge", "Ge", "Pd", "Ge", "Ge", "Ge", "Pd", "Ge", "Pd", "Ge", "Ge", "Ge", "Pd", "Pd", "Pd", "Ge", "Pd", "Pd", "Ge", "Nb", "Pd", "Nb", "Pd", "Pd", "Pd", "Pd", "Nb", "Pd", "Pd", "Nb", "Pd", "Pd", "Nb", "Nb", "Nb", "Pd", "Pd", "Pd", "Pd", "Pd", "Pd", "Pd", "Pd", "Pd", "Nb", "Nb", "Nb", "Pd", "Pd", "Pd", "Pd", "Pd", "Pd", "Pd", "Pd", "Pd", "Nb", "Nb", "Nb", "Pd", "Pd", "Pd", "Pd", "Pd", "Pd", "Pd", "Pd", "Pd"], "cartesian_positions_angstrom": [[2.264, 5.742, -16.182], [4.117, 7.648, -16.144], [6.184, 9.591, -16.12], [0.191, 7.607, -16.102], [6.204, 5.747, -16.096], [4.122, 0.099, -15.993], [2.14, 9.57, -16.01], [6.19, 1.982, -15.985], [0.199, 0.134, -15.98], [0.218, 3.852, -15.977], [4.168, 3.872, -15.976], [2.18, 1.962, -15.899], [6.098, 7.764, -14.367], [0.29, 5.711, -14.23], [0.099, 9.439, -14.103], [6.159, 0.096, -14.074], [6.173, 3.871, -14.076], [4.117, 9.411, -14.095], [2.076, 7.497, -14.063], [4.344, 5.94, -13.981], [2.219, 4.072, -13.924], [4.128, 1.983, -13.91], [2.131, -0.006, -13.897], [0.227, 2.046, -13.794], [6.712, 6.128, -12.403], [4.191, 11.143, -12.363], [0.052, 11.132, -12.326], [4.129, 4.208, -12.224], [3.792, 7.754, -12.21], [6.161, 2.146, -12.171], [0.501, 8.032, -12.098], [6.1, 8.917, -12.064], [1.252, 3.297, -11.777], [0.156, 5.307, -10.42], [2.024, 7.049, -10.198], [5.964, 7.088, -10.188], [4.027, 5.512, -10.042], [3.929, 0.174, -9.969], [1.962, 1.673, -9.963], [0.078, 0.116, -9.902], [6.031, 1.425, -9.842], [8.02, 4.355, -8.087], [2.017, 8.426, -8.105], [6.036, 8.474, -8.104], [3.995, 9.908, -8.085], [0.039, 9.879, -8.043], [4.006, 4.243, -7.967], [6.047, 2.918, -7.952], [1.969, 2.924, -7.917], [6.02, 7.095, -6.02], [6.02, 1.419, -6.02], [2.007, 7.095, -6.02], [2.007, 1.419, -6.02], [0.0, 0.0, -6.02], [0.0, 5.676, -6.02], [4.013, 0.0, -6.02], [4.013, 5.676, -6.02], [0.0, 9.932, -4.013], [0.0, 4.257, -4.013], [4.013, 9.932, -4.013], [4.013, 4.257, -4.013], [2.007, 2.838, -4.013], [2.007, 8.514, -4.013], [6.02, 2.838, -4.013], [6.02, 8.514, -4.013], [2.007, 1.419, -2.007], [2.007, 7.095, -2.007], [6.02, 1.419, -2.007], [6.02, 7.095, -2.007], [4.013, 5.676, -2.007], [4.013, 0.0, -2.007], [0.0, 5.676, -2.007], [0.0, 0.0, -2.007], [4.013, 4.257, 0.0], [4.013, 9.932, 0.0], [0.0, 4.257, 0.0], [0.0, 9.932, 0.0], [6.02, 8.514, 0.0], [6.02, 2.838, 0.0], [2.007, 8.514, 0.0], [2.007, 2.838, 0.0], [6.02, 7.095, 2.007], [6.02, 1.419, 2.007], [2.007, 7.095, 2.007], [2.007, 1.419, 2.007], [0.0, 0.0, 2.007], [0.0, 5.676, 2.007], [4.013, 0.0, 2.007], [4.013, 5.676, 2.007], [0.0, 9.932, 4.013], [0.0, 4.257, 4.013], [4.013, 9.932, 4.013], [4.013, 4.257, 4.013], [2.007, 2.838, 4.013], [2.007, 8.514, 4.013], [6.02, 2.838, 4.013], [6.02, 8.514, 4.013], [2.007, 1.419, 6.02], [2.007, 7.095, 6.02], [6.02, 1.419, 6.02], [6.02, 7.095, 6.02], [4.013, 5.676, 6.02], [4.013, 0.0, 6.02], [0.0, 5.676, 6.02], [0.0, 0.0, 6.02], [0.023, 4.162, 7.969], [3.995, 4.162, 7.968], [2.003, 8.625, 7.979], [6.017, 8.614, 7.976], [6.023, 2.779, 8.044], [4.018, 10.022, 8.116], [8.016, 10.022, 8.117], [2.009, 2.706, 8.109], [8.011, 5.766, 9.777], [4.024, 5.764, 9.778], [2.005, 7.145, 9.888], [6.018, 7.16, 9.905], [6.019, 1.37, 10.111], [2.008, 1.35, 10.255], [4.029, 11.184, 10.36], [8.01, 11.187, 10.358], [1.998, 3.211, 11.796], [0.109, 4.952, 12.046], [3.893, 4.948, 12.045], [6.015, 2.975, 12.014], [1.96, 10.478, 12.202], [1.999, 7.856, 12.289], [5.971, 10.463, 12.245], [6.01, 7.871, 12.305], [-0.003, 9.705, 13.468], [3.93, 9.707, 13.472], [6.014, 5.12, 13.507], [3.999, 7.038, 13.583], [0.001, 7.039, 13.584], [1.996, 1.389, 13.627], [7.957, 3.01, 13.671], [4.066, 3.013, 13.672], [6.004, 1.153, 13.776], [1.999, 5.088, 13.894], [1.998, 10.651, 15.261], [6.014, 10.644, 15.604], [4.054, 5.051, 15.626], [7.968, 5.052, 15.628], [2.0, 7.03, 15.639], [1.998, 3.094, 15.635], [6.013, 6.914, 15.652], [4.027, 1.179, 15.647], [7.994, 1.178, 15.649], [6.013, 3.148, 15.691], [4.103, 8.8, 15.706], [7.925, 8.799, 15.708], [2.0, 8.856, 17.65], [1.999, 1.156, 17.572], [1.998, 5.051, 17.571], [6.014, 8.79, 17.697], [6.011, 1.222, 17.624], [6.011, 5.036, 17.639], [0.014, 6.908, 17.652], [0.006, 10.686, 17.621], [0.014, 3.134, 17.621], [3.983, 6.908, 17.651], [3.992, 10.688, 17.619], [3.98, 3.134, 17.62], [6.012, 10.683, 19.634], [6.011, 3.141, 19.616], [6.013, 6.904, 19.642], [2.005, 10.692, 19.616], [1.997, 3.124, 19.6], [2.0, 6.914, 19.635], [4.016, 8.792, 19.635], [4.018, 1.239, 19.613], [4.01, 5.022, 19.63], [8.013, 8.794, 19.64], [8.005, 1.236, 19.613], [8.011, 5.026, 19.631], [2.004, 1.243, 21.556], [1.992, 5.022, 21.612], [2.008, 8.797, 21.631], [6.0, 1.251, 21.579], [6.004, 5.041, 21.644], [6.016, 8.756, 21.645], [0.011, 10.673, 21.592], [-0.018, 3.151, 21.602], [0.013, 6.909, 21.657], [4.011, 10.665, 21.599], [4.0, 3.151, 21.618], [3.983, 6.912, 21.65]]}, "structure_relaxed_in_r2scan": {"lattice_angstrom": [[8.027, 0.0, 0.0], [0.0, 11.351, 0.0], [3.846, 4.931, 39.609]], "species": ["Nb", "Pd", "Pd", "Pd", "Pd", "Pd", "Nb", "Pd", "Pd", "Pd", "Pd", "Nb", "Ge", "Ge", "Pd", "Nb", "Nb", "Pd", "Pd", "Pd", "Pd", "Pd", "Pd", "Pd", "Pd", "Ge", "Ge", "Ge", "Ge", "Ge", "Ge", "Pd", "Ge", "Ge", "Ge", "Ge", "Ge", "Ge", "Ge", "Ge", "Ge", "Ge", "Ge", "Ge", "Ge", "Ge", "Ge", "Ge", "Ge", "Ge", "Ge", "Ge", "Ge", "Ge", "Ge", "Ge", "Ge", "Ge", "Ge", "Ge", "Ge", "Ge", "Ge", "Ge", "Ge", "Ge", "Ge", "Ge", "Ge", "Ge", "Ge", "Ge", "Ge", "Ge", "Ge", "Ge", "Ge", "Ge", "Ge", "Ge", "Ge", "Ge", "Ge", "Ge", "Ge", "Ge", "Ge", "Ge", "Ge", "Ge", "Ge", "Ge", "Ge", "Ge", "Ge", "Ge", "Ge", "Ge", "Ge", "Ge", "Ge", "Ge", "Ge", "Ge", "Ge", "Ge", "Ge", "Ge", "Ge", "Ge", "Ge", "Ge", "Ge", "Ge", "Ge", "Ge", "Ge", "Ge", "Ge", "Ge", "Ge", "Pd", "Ge", "Ge", "Ge", "Pd", "Ge", "Pd", "Ge", "Ge", "Ge", "Pd", "Pd", "Pd", "Ge", "Pd", "Pd", "Ge", "Nb", "Pd", "Nb", "Pd", "Pd", "Pd", "Pd", "Nb", "Pd", "Pd", "Nb", "Pd", "Pd", "Nb", "Nb", "Nb", "Pd", "Pd", "Pd", "Pd", "Pd", "Pd", "Pd", "Pd", "Pd", "Nb", "Nb", "Nb", "Pd", "Pd", "Pd", "Pd", "Pd", "Pd", "Pd", "Pd", "Pd", "Nb", "Nb", "Nb", "Pd", "Pd", "Pd", "Pd", "Pd", "Pd", "Pd", "Pd", "Pd"], "cartesian_positions_angstrom": [[2.255, 5.733, -16.158], [4.1, 7.661, -16.119], [6.186, 9.598, -16.133], [0.184, 7.602, -16.082], [6.18, 5.762, -16.084], [4.097, 0.09, -15.985], [2.131, 9.552, -16.008], [6.194, 1.981, -15.968], [0.204, 0.14, -15.96], [0.201, 3.867, -15.949], [4.186, 3.871, -15.951], [2.167, 1.984, -15.908], [6.055, 7.802, -14.382], [0.244, 5.713, -14.213], [0.137, 9.458, -14.088], [6.15, 0.045, -14.103], [6.153, 3.931, -14.054], [4.068, 9.442, -14.079], [2.074, 7.503, -14.054], [4.329, 5.959, -13.925], [2.232, 4.064, -13.946], [4.15, 1.96, -13.903], [2.125, 0.029, -13.885], [0.21, 2.058, -13.735], [6.729, 6.059, -12.237], [4.193, 11.154, -12.354], [0.058, 11.175, -12.343], [4.101, 4.223, -12.184], [3.766, 7.804, -12.183], [6.14, 2.174, -12.186], [0.46, 7.956, -12.117], [6.124, 8.974, -12.118], [1.389, 3.253, -11.76], [0.24, 5.186, -10.458], [1.996, 7.016, -10.183], [5.787, 7.227, -10.25], [3.989, 5.524, -10.016], [3.949, 0.155, -9.95], [1.992, 1.646, -9.932], [0.097, 0.105, -9.905], [6.049, 1.422, -9.866], [8.017, 4.361, -8.09], [2.01, 8.424, -8.095], [6.026, 8.476, -8.094], [3.985, 9.898, -8.068], [0.031, 9.874, -8.042], [4.018, 4.235, -7.955], [6.058, 2.906, -7.958], [1.969, 2.929, -7.908], [6.02, 7.095, -6.02], [6.02, 1.419, -6.02], [2.007, 7.095, -6.02], [2.007, 1.419, -6.02], [0.0, 0.0, -6.02], [0.0, 5.676, -6.02], [4.013, 0.0, -6.02], [4.013, 5.676, -6.02], [0.0, 9.932, -4.013], [0.0, 4.257, -4.013], [4.013, 9.932, -4.013], [4.013, 4.257, -4.013], [2.007, 2.838, -4.013], [2.007, 8.514, -4.013], [6.02, 2.838, -4.013], [6.02, 8.514, -4.013], [2.007, 1.419, -2.007], [2.007, 7.095, -2.007], [6.02, 1.419, -2.007], [6.02, 7.095, -2.007], [4.013, 5.676, -2.007], [4.013, 0.0, -2.007], [0.0, 5.676, -2.007], [0.0, 0.0, -2.007], [4.013, 4.257, 0.0], [4.013, 9.932, 0.0], [0.0, 4.257, 0.0], [0.0, 9.932, 0.0], [6.02, 8.514, 0.0], [6.02, 2.838, 0.0], [2.007, 8.514, 0.0], [2.007, 2.838, 0.0], [6.02, 7.095, 2.007], [6.02, 1.419, 2.007], [2.007, 7.095, 2.007], [2.007, 1.419, 2.007], [0.0, 0.0, 2.007], [0.0, 5.676, 2.007], [4.013, 0.0, 2.007], [4.013, 5.676, 2.007], [0.0, 9.932, 4.013], [0.0, 4.257, 4.013], [4.013, 9.932, 4.013], [4.013, 4.257, 4.013], [2.007, 2.838, 4.013], [2.007, 8.514, 4.013], [6.02, 2.838, 4.013], [6.02, 8.514, 4.013], [2.007, 1.419, 6.02], [2.007, 7.095, 6.02], [6.02, 1.419, 6.02], [6.02, 7.095, 6.02], [4.013, 5.676, 6.02], [4.013, 0.0, 6.02], [0.0, 5.676, 6.02], [0.0, 0.0, 6.02], [0.024, 4.154, 7.968], [4.001, 4.154, 7.968], [2.009, 8.615, 7.982], [6.022, 8.616, 7.963], [6.027, 2.778, 8.038], [4.023, 10.017, 8.112], [8.022, 10.017, 8.114], [2.014, 2.698, 8.128], [8.0, 5.777, 9.76], [4.036, 5.777, 9.761], [2.004, 7.145, 9.903], [6.018, 7.176, 9.902], [6.033, 1.377, 10.1], [2.029, 1.326, 10.318], [4.068, 11.183, 10.348], [8.01, 11.192, 10.345], [1.996, 3.283, 11.73], [0.102, 4.938, 12.02], [3.89, 4.944, 12.021], [6.011, 3.014, 11.973], [1.932, 10.52, 12.194], [1.992, 7.871, 12.289], [5.947, 10.49, 12.238], [6.005, 7.926, 12.274], [-0.015, 9.674, 13.422], [3.902, 9.686, 13.431], [6.008, 5.094, 13.551], [4.03, 7.024, 13.558], [-0.034, 7.017, 13.554], [1.986, 1.45, 13.56], [7.942, 3.014, 13.644], [4.074, 3.014, 13.642], [6.001, 1.19, 13.744], [1.997, 5.066, 13.883], [1.996, 10.658, 15.289], [6.013, 10.659, 15.552], [4.035, 5.055, 15.619], [7.985, 5.056, 15.618], [1.997, 7.024, 15.609], [2.0, 3.092, 15.612], [6.012, 6.899, 15.636], [4.031, 1.185, 15.642], [7.988, 1.186, 15.642], [6.01, 3.14, 15.694], [4.097, 8.799, 15.671], [7.927, 8.796, 15.673], [2.0, 8.881, 17.577], [1.997, 1.175, 17.563], [1.998, 5.06, 17.553], [6.012, 8.795, 17.662], [6.011, 1.242, 17.646], [6.01, 5.038, 17.623], [0.017, 6.923, 17.621], [-0.018, 10.692, 17.587], [0.021, 3.135, 17.603], [3.98, 6.921, 17.621], [4.014, 10.696, 17.588], [3.973, 3.135, 17.605], [6.01, 10.679, 19.586], [6.012, 3.157, 19.6], [6.014, 6.92, 19.601], [2.004, 10.693, 19.584], [1.996, 3.142, 19.592], [1.997, 6.923, 19.61], [4.016, 8.793, 19.599], [4.013, 1.244, 19.59], [4.016, 5.037, 19.609], [8.015, 8.795, 19.604], [8.01, 1.238, 19.585], [8.006, 5.041, 19.602], [2.002, 1.236, 21.511], [1.995, 5.037, 21.581], [2.003, 8.798, 21.59], [6.003, 1.254, 21.525], [6.004, 5.052, 21.621], [6.016, 8.755, 21.606], [0.003, 10.675, 21.564], [-0.012, 3.158, 21.566], [0.023, 6.912, 21.634], [4.018, 10.664, 21.568], [4.003, 3.152, 21.59], [3.972, 6.924, 21.631]]}}], "notes_on_the_results": {"notes": ["at hole barriers under 0.02 eV the Fermi level is inside r²SCAN's own valence band, whose holes may hold the barrier up", "in all of its cells the two crystals have mixed, so the interface isn't abrupt: the barrier there is that of the mixed layer found, and not of the contact's own crystal and face, and the interface energy includes the heat of that reaction, as far as this thin cell and short search let it go", "the search could add or remove atoms at the chemical potentials given, as if from a reservoir, and the interface energy includes what that gained; had the two crystals been their only source, with pure elements left over, the same cells would give 0.71 J/m², or less if those elements reacted in turn"]}, "run_times": ["structure search with the learned potential PET-MAD, 4 runs (94 to 208 atoms): 659 to 1,339 s each on 16 vCPUs (AMD EPYC).", "r²SCAN relaxation in our DFT code (94 atoms): 196 s on 16 vCPUs (AMD EPYC).", "r²SCAN single point in our DFT code (94 atoms): 516 s on 16 vCPUs (AMD EPYC).", "r²SCAN relaxation in our DFT code, 2 runs (187 to 208 atoms): 234 to 254 s each on 60 vCPUs (AMD EPYC, Intel Xeon).", "r²SCAN single point in our DFT code, 2 runs (187 to 208 atoms): 330 to 378 s each on 60 vCPUs (AMD EPYC)."]}